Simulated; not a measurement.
{"formula": "Li2PdBr5", "space_group": "Cmcm", "property": "relaxed structure and formation energy", "method": {"name": "r²SCAN+rVV10", "program": "dft", "known_error": "On layered crystals in our tests, it missed measured formation enthalpies by 0.08 eV per atom and volumes by 1.9% on average. Its competing phases and elements may have used any of our builds. Put on one zero, their energies agreed within 0.13 meV per atom in nine of ten, but about one magnetic run in fifty ended in another state."}, "notes": ["A learned potential took the relaxation's first steps, and DFT finished it. No distortion of lower symmetry was looked for, except any that an order of spins or orbitals brings, so the crystal may be unstable against one.", "The hull is built from a list of measured and predicted phases of these elements, in the same method. Most of those were relaxed by a learned potential and then loosely by DFT, which in a few left the potential's cell as it was.", "In our tests the cohesive energies of 22 transition metals missed by 0.4 eV per atom on average, and a compound carries its elements' errors in proportion.", "The states at the Fermi level are averaged over about 0.1 eV.", "A label such as Br1 counts that element's sites, in the structure's order.", "The formation energy is relative to bcc Li, fcc Pd (ferromagnetic in r²SCAN+rVV10, unlike the real metal; the moments lower that metal by about 10 meV per Pd atom) and solid Br₂.", "Our list of phases has no other structure of this formula, so none was compared."], "caution": "Some of these results are doubtful; see the notes after them.", "structure": {"cell": {"a": 5.335, "b": 12.808, "c": 12.005}, "sites": [["Li", "8f", 0, 0.178, 0.0644], ["Pd", "4c", 0, 0.7994, 0.25], ["Br", "4c", 0, 0.2915, 0.25], ["Br", "8f", 0, 0.0614, 0.6104], ["Br", "8f", 0, 0.3334, 0.5958]], "relaxed_in": "r²SCAN+rVV10", "before_relaxation": {"source": "a calculated one from the Alexandria database", "space_group": "Cmcm", "cell": {"a": 5.422, "b": 14.16, "c": 11.916}, "sites": [["Li", "8f", 0, 0.1885, 0.0614], ["Pd", "4c", 0, 0.8005, 0.25], ["Br", "4c", 0, 0.2904, 0.25], ["Br", "8f", 0, 0.073, 0.6052], ["Br", "8f", 0, 0.3231, 0.5969]]}}, "values": {"formation_energy_eV_per_atom": -1.011, "energy_above_hull_meV_per_atom": 34, "cohesive_energy_eV_per_atom": 2.9, "band_gap_eV": 0.0, "states_at_fermi_level_per_eV_per_atom": 0.08, "unenhanced_sommerfeld_coefficient_mJ_per_K2_per_mol_of_atoms": 0.19, "density_g_per_cm3": 4.21, "volume_Å3_per_atom": 25.63, "magnetic_order": "none", "dimensions_of_bonding": 2, "is_polar": false, "nearest_neighbours_Å": {"Pd–Br": 2.45, "Li–Br": 2.58}, "neighbours": {"Li": "6 Br (5 at 2.58 to 2.77 and 1 at 3.12 Å)", "Pd": "6 Br (2 at 2.45, 2 at 2.51 and 2 at 2.67 Å) [PdBr₆ octahedron, angles 86 to 95°]", "Br1": "2 Li at 2.66 Å and 2 Pd at 2.67 Å", "Br2": "1 Pd at 2.45 Å and 2 Li at 2.58 and 3.12 Å", "Br3": "1 Pd at 2.51 Å and 3 Li (2 at 2.70 and 1 at 2.77 Å)"}, "shortest_distances_of_other_pairs_Å": {"Li–Li": 3.59, "Li–Pd": 3.79}, "lowest_mixture_of_other_formulas": [{"formula": "LiBr", "space_group": "Fm-3m", "share_of_atoms": 0.375, "formation_energy_eV_per_atom": -1.736, "structure_is_from": "the Materials Project"}, {"formula": "Pd3Br8", "space_group": "P4_32_12", "share_of_atoms": 0.344, "formation_energy_eV_per_atom": -0.371, "structure_is_by_analogy": true}, {"formula": "Li2PdBr6", "space_group": "P-31m", "share_of_atoms": 0.281, "formation_energy_eV_per_atom": -0.948, "structure_is_by_analogy": true}], "energy_above_that_mixture_meV_per_atom": 34}, "notes_on_the_results": {"notes": ["Through its 6 Br, Li shares edges with 3 Li and 3 Pd, and corners with 3 Li (Li–Br–Li 114 to 163°) and 1 Pd. Through its 6 Br, Pd shares edges with 6 Li, and corners with 2 Li and 2 Pd (Pd–Br–Pd 176°).", "The strongest bonds, judged by their lengths, form layers, and the shortest contact between those is Br–Br at 3.08 Å.", "No lower state came from starting with parallel or opposed spins.", "Its electrons could fill whole bands, but these overlap the next by at least 1.79 eV.", "In our runs, under 1% of the halogen-rich crystals that began from a measured structure were metals without moments. So the real crystal may distort, split its valences or take moments, and have a gap, though HSE06 seldom opened one in such a metal's own structure."]}, "run_times": {"relaxation_and_ground_state": ["The learned potential PET-MAD, first guess at the structure, which DFT may not use (16 atoms): 11 s on 4 vCPUs (AMD EPYC).", "r²SCAN+rVV10 single point, 2 runs (16 atoms): 14 s (48 k-points, light settings) and 21 s (24 k-points, spin-polarised) on 4 vCPUs (Intel Xeon).", "r²SCAN+rVV10 single point, 8 runs (light settings): from 6 s (16 atoms, 108 k-points) to 18 s (32 atoms, 54 k-points, spin-polarised) on 16 vCPUs, summing to 85 s.", "r²SCAN+rVV10 relaxation, 3 runs (16 atoms): from 12 s (120 k-points, 4 steps) to 21 s (96 k-points, 8 steps) on 16 vCPUs (AMD EPYC), summing to 50 s.", "r²SCAN+rVV10 single point with band energies (16 atoms, 108 k-points, bands at 134 k-points): 15 s on 16 vCPUs (AMD EPYC).", "Together these used 43 vCPU-minutes."]}}